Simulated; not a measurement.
{"formula": "Cr2Te3", "space_group": "P-31c", "property": "surface energy and work function", "of": {"face": "(1 0 -1 1)", "terminations": ["Te, with Cr at 0.69 Å beneath it as cut", "Te, with Cr at 0.62 Å beneath it as cut"]}, "method": {"name": "r²SCAN on a slab", "program": "dft", "known_error": "In our r²SCAN tests on four faces of Fe and Ni, work functions were 0.25 to 1.0 eV too low, and Fe's mean surface energy matched measurement; other magnets' are untested."}, "notes": ["The slab was started in the crystal's magnetic order, and no other was tried at the face.", "The surface stress is rough: in our test on one face of a metal, it went from 0.8 to 1.9 N/m with the mesh and the thickness.", "The moments are sizes, for each element's outermost atoms, however deep those lie. Each is within a sphere whose radius is about 0.4 of its atom's shortest bond, so a change in that bond at the face changes the value by that alone.", "The cut isn't flat, but goes round some atoms.", "The cut breaks 11.5 Cr–Te (2.73 to 2.78 Å) bonds per nm², for the two new faces together.", "The slab's two sides differ, so its energy and stress are their means, and any pair of numbers is in the order of the terminations.", "The slab is bare and stoichiometric. A learned potential (PET-OMat) chose its cut and starting positions, from which r²SCAN relaxed it, with its middle held. A reconstruction may have been missed, and no other thickness was tried.", "The values leave out spin–orbit coupling.", "The remaining notes are on the crystal's structure and ground state.", "r²SCAN can give a metal moments that are too large, or that the real one lacks, and can choose the wrong order.", "r²SCAN's large moments on Cr made several metals' volumes over 5% too large in our tests."], "caution": "The crystal's structure or ground state is in some doubt; see the notes after the results.", "values": {"mean_surface_energy_J_per_m2": 0.64, "work_function_eV": [5.15, 5.11], "mean_tensile_surface_stress_averaged_over_directions_N_per_m": 0.2, "outer_atoms_move_out_from_slab_middle_A": [{"Te": -0.02}, {"Te": 0.02}], "moment_within_spheres_of_topmost_atoms_μB": [{"Cr": 3.31}, {"Cr": 3.14}], "their_moment_within_spheres_in_the_crystal_μB": [{"Cr": 3.21}, {"Cr": 3.23}]}, "structure": {"cell": {"a": 6.898, "c": 12.491}, "sites": [["Cr", "2b", 0, 0, 0], ["Cr", "2c", "1/3", "2/3", 0.25], ["Cr", "4f", "1/3", "2/3", -0.0086], ["Te", "12i", -0.0079, 0.3289, 0.6208]], "relaxed_in": "r²SCAN", "starting_structure": "a measured one from the Crystallography Open Database", "slab": {"atoms": 40, "thickness_A": 10.8, "surface_cell": {"a": 6.9, "b": 14.27, "gamma": 76.0}}}, "ground_state": {"method": "r²SCAN", "program": "dft", "energy_above_hull_meV_per_atom": 0, "magnetic_order": "ferromagnetic"}, "notes_on_the_results": {"notes": ["Another cut of this face gives 0.65 J/m².", "The remaining notes are on the crystal's structure and ground state.", "Its volume ends 6% larger than in the measured structure from which it began, which is beyond the usual error."]}, "run_times": {"this_property": ["The learned potential PET-OMat, first guess at the structure, which DFT may not use (20 atoms): 9 s on 4 vCPUs (AMD EPYC).", "The learned potential PET-OMat, screening and relaxations of candidate slabs, 3 runs (at most 96 atoms): from 54 s (1 face) to 4.1 min (12 faces) on 16 vCPUs (AMD EPYC), summing to 6.7 min.", "r²SCAN relaxation in a fixed cell (20 atoms, 36 k-points, spin-polarised, cell with vacuum, 4 steps): 45 s on 16 vCPUs (AMD EPYC).", "r²SCAN relaxation in a fixed cell (40 atoms, 24 k-points, spin-polarised, cell with vacuum, 5 steps): 10 s on one H100 GPU.", "r²SCAN single point, 2 runs (20 atoms, spin-polarised): 2.1 min (384 k-points) and 2.7 min (64 k-points, cell with vacuum) on 4 vCPUs.", "r²SCAN single point, 2 runs (40 atoms, spin-polarised): 4.0 min (240 k-points) and 4.3 min (40 k-points, cell with vacuum) on 16 vCPUs.", "r²SCAN relaxation in a fixed cell, 3 runs (spin-polarised, cell with vacuum, 6 steps): from 3.3 min (40 atoms, 18 k-points) to 6.7 min (80 atoms, 9 k-points) on 16 vCPUs (AMD EPYC), summing to 15 min.", "r²SCAN single point, 6 runs (spin-polarised): from 2.9 min (20 atoms, 416 k-points) to 5.4 min (80 atoms, 16 k-points, cell with vacuum) on 16 vCPUs, summing to 23 min.", "Together these used 15 vCPU-hours and 10 s of an H100.", "These runs were for 5 cuts of its faces together."]}}